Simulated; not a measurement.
{"formula": "Ti4SnC3", "space_group": "P6_3/mmc", "property": "optical response and colour of a metal", "method": {"name": "r²SCAN", "program": "dft", "known_error": "In our tests on 21 metals, its reflectance near 633 nm missed the measured one by 4 percentage points in the median, but by 19 to 28 in copper, TiN and AuAl₂, and in an earlier test by 38 in VN."}, "notes": ["The spectrum is that of independent particles, without local fields or spin–orbit coupling. The free electrons' damping isn't calculated, but taken as 0.1 eV. The transitions between bands are smeared by 0.1 eV, and their lifetimes, which would smooth peaks and dips, are left out.", "A reflectance is a flat surface's at normal incidence, and the colour is that of its mirror reflection in daylight. They and ε are means over polarisations. The film is free-standing and has that mean ε, and the sunlight is AM1.5G. The sphere is far smaller than the wavelength, and a value for a range is a mean over photon energy. The dip is the lowest clear local minimum from 390 to 750 nm, and its place is only rough.", "The lowest plasmon is taken as the first energy at which ε₁ rises through zero with an ε₂ under 2, or under 5 if that zero is sharp. The strongest peak of energy loss can lie far higher. Over 8 eV ε₁ often grazes zero, so the plasmon can be many eV wide, and another zero could have counted. Its energy hasn't been tested against measurement."], "values": {"unscreened_plasma_energy_of_free_electrons_eV": 3.5, "least_unscreened_plasma_energy_over_polarisations_eV": 2.98, "polarisation_of_plasmon_and_onset": "across c", "lowest_plasmon_eV": 12.37, "interband_onset_eV": null, "reflectance_percent": {"450 nm": 45, "550 nm": 53, "633 nm": 54, "650 nm": 54}, "permittivity_at_633_nm": {"ε1": 5.1, "ε2": 25}, "dip_in_reflectance": {"wavelength_nm": 450, "reflectance_percent": 45}, "interband_ε2": {"0.5 eV": 28, "0.75 eV": 37, "1 eV": 33, "1.25 eV": 27, "1.5 eV": 22, "2 eV": 24, "3 eV": 17, "5 eV": 10}, "colour_CIELAB": {"L*": 77, "a*": 1, "b*": 6, "C*": 6}, "sunlight_absorbed_by_an_opaque_piece_percent": 46, "daylight_through_a_10_nm_film_percent": 22, "width_of_hyperbolic_range_eV": 0.0, "absorption_of_a_small_sphere_in_water_um2_per_um3": {"400 to 700 nm": 13, "700 to 1350 nm": 4.8}, "mean_interband_ε2_from_800_to_2500_nm": 30}, "structure": {"cell": {"a": 3.122, "c": 23.654}, "sites": [["Ti", "4e", 0, 0, 0.1508], ["Ti", "4f", "1/3", "2/3", 0.0502], ["Sn", "2c", "1/3", "2/3", 0.25], ["C", "2a", 0, 0, 0], ["C", "4f", "1/3", "2/3", 0.6068]], "relaxed_in": "r²SCAN", "starting_structure": "a calculated one, made by putting other elements into a structure from the Materials Project or the Crystallography Open Database and relaxing it with the learned potential PET-OMat"}, "ground_state": {"method": "r²SCAN", "program": "dft", "energy_above_hull_meV_per_atom": 1, "magnetic_order": "none"}, "notes_on_the_results": {"notes": ["The free electrons' plasma energy is 3.50 eV (3.7 across c and 3.0 along c). The plasmon is given for light polarised across c, where the crystal conducts best. That polarisation's ε₁ first rises through zero at 0.62 eV, but with an ε₂ of 28 that is too damped to count as a plasmon. The lowest zero that is sharp, or has little loss, is the plasmon at 12.37 eV.", "Up to 8 eV, the mean ε₂ of the transitions between bands has a local peak of 39 at 0.8 eV. For light polarised across c, the ε₂ of the transitions between bands is already over 1 at 0.3 eV, the lowest energy that is looked at, so no onset is given. A clear window, in which it stays under 1 just above the plasmon, is looked for only where the plasmon lies under 5 eV.", "At 633 nm, depending on the polarisation, it reflects 56% across c and 51% along c, a contrast of 5 points.", "The absorption of a small sphere of it in water has no strong, clear peak between 0.5 and 5 eV, but rises to 51 μm² per μm³ by 5 eV. The sphere's plasmon needs ε₁ near −3.5 and a small ε₂.", "From 3.67 eV to 4.70 eV, ε₁ is negative for one polarisation and positive for another, and that is the widest of several such stretches. But to count as hyperbolic it has to be larger in size than ε₂ in both, and no such range is 0.05 eV wide. Within that stretch it comes nearest at 3.96 eV, where ε is −4.0 + 15i across c and 3.6 + 12i along c."]}, "run_times": {"this_property": ["r²SCAN single point with independent-particle optics (16 atoms, 392 k-points, 180 bands, k·p interpolation between the k-points): 2.4 min on 4 vCPUs (AMD EPYC)."]}}